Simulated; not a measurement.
{"step": "MoCl4* + H* → MoCl3* + HCl*", "face": "Mo(321)", "about": "Part of a network of reactions for the thermal atomic layer deposition of Mo on itself. The slab was cut from the crystal at rev-vdW-DF2's lattice (a = 3.149 Å), and is 8.2 Å thick, with its lowest 45% of atoms held. It has narrow (110) terraces, between close-packed steps. In rev-vdW-DF2's tests of this slab with Cl, CO and an adatom, a finer k-mesh than the energies' moved an energy of adsorption by up to 0.02 eV (0.9%), a wider cell (where the site was the same) by 0.010 eV (0.5%), and more held layers by 0.007 eV (0.4%), where the percentages are of those energies' mean size.", "method": "Plane-wave PAW DFT in our DFT code. rev-vdW-DF2 made the structures and vibrations, from starts that learned potentials proposed, and r²SCAN+rVV10, optB88-vdW and RPBE are single points on those structures. optB88-vdW is close kin to rev-vdW-DF2, so their agreement shows little, and RPBE has no dispersion, so it binds large fragments too weakly. A star marks what is adsorbed. Each fragment is alone in its cell on a clean face, where a film that grows is crowded and rough. Energies are electronic, with no zero-point energy unless they say so. The slab is Mo66, with its lowest 30 atoms held, in a cell of 1.11 nm² by 22.5 Å, with a dipole correction. Its k-mesh is 2×2 shifted for structures and 3×3 for energies, which are extrapolated from a Gaussian smearing of 0.2 eV. Each energy had a search for lower electronic states. rev-vdW-DF2's also tested for a magnet, and the other methods have spin only where it found one. Wavenumbers are with the slab held still, so by the reduced mass the stretch of a bond to one of its atoms is too low, by up to about half where that atom is much the lighter. Reactants and products are each at their lowest found, and apart, from runs that aren't among those timed here. For a metal complex that any cycle doses, a whole silane, H2, O2, O3 and N2O, that is only among the forms in which it lands from the gas. Atoms count as bonded within 1.22 times the sum of their covalent radii plus 0.1 Å, and hollows of different stacking aren't told apart.", "search": "The learned potential PET-MAD began 36 scans and 80 guesses with the bonds half made, and refined the lowest. DFT tried 1 of the lowest paths, and a lower one may exist. Moves between sites and conformers are taken to be faster than the step. One calculator jumped between all these structures, which is the likely cause of any warning on its trajectory's energy.", "known_errors": ["Against 15 barriers of small molecules on Ru, Rh, Ir and NiAl, derived from measurements (three are those of functionals that match molecular beams, one of them RPBE), the mean absolute error was 0.41 eV (46% of the mean size) in rev-vdW-DF2, 0.50 (55%) in r²SCAN+rVV10, 0.35 (39%) in optB88-vdW and 0.16 (18%) in RPBE. On average rev-vdW-DF2 put the 7 from the gas 0.56 eV (77%) too low, the 5 splittings on the surface 0.29 eV (31%) too low and the 3 recombinations 0.28 eV (22%) too high. In rev-vdW-DF2, 29 differences between them of over 0.2 eV (0.87 on average) were 58% off, and 86% had the right sign. So rev-vdW-DF2 missed our pass mark (0.2 eV and 25%, with differences under 50% off and 85% right in sign). RPBE met it. Trends between faces are barely tested. No measured case had a halogen, a precursor or a large ligand, or was on Mo or a silicide.", "In all 26 whole reactions that were checked against tabulated enthalpies (of metal halides, carbonyls and RuO₄), all four methods put the way from the gaseous precursor to the film too far uphill, by a mean 1.6 to 1.9 eV a molecule (47% to 57% of the mean size). Their spread doesn't show this error, and how it's shared among the steps is unknown.", "A random 162 steps were searched again on PET-MAD alone, about three times as hard and from another seed. In rev-vdW-DF2 its top was over 0.1 eV lower (about 14% of a typical barrier) in 24, and that much higher in 11. Only 10 of the lower ones were converged saddles that lead to the products, and those were at most 0.5 eV lower.", "As a test of the program alone, VASP made r²SCAN+rVV10 single points on the same structures for 1099 steps of smaller fragments without spin. Its barriers differed from our DFT code's by a mean 0.004 eV (0.6% of their mean size), and by at most 0.03."], "outcome": "On the lowest proposed path DFT couldn't converge this step's saddle, so the barrier is only an estimate, which may be too high or too low. The top is no stationary point: DFT relaxed it with its reacting coordinates held where PET-MAD's path was highest, and with springs on any other bond within the adsorbate that was about to part. ", "in_rev-vdW-DF2": {"apart": {"MoCl4*": "Mo to 4 Mo; Cl to 2 Mo (×3); Cl to 1 Mo", "H*": "H to 2 Mo", "HCl*": "Cl to 2 Mo"}, "at_the_top": {"bonds_to_the_slab_Å": {"Mo1–Mo(s)": [2.54, 2.56, 2.61, 2.92], "Cl2–Mo(s)": [2.6, 2.87], "Cl3–Mo(s)": [2.53, 2.58], "Cl4–Mo(s)": [2.77], "Cl5–Mo(s)": [2.51, 2.6]}, "own_bonds_Å": {"Mo1–Cl2": 2.46, "Mo1–Cl3": 2.65, "Mo1–Cl5": 2.65, "Cl4–H6": 1.31}, "bader_charge_e": -1.41, "bader_charges_e": {"Mo1": 0.49, "Cl2": -0.6, "Cl3": -0.6, "Cl4": -0.35, "Cl5": -0.59, "H6": 0.24}, "work_function_eV": {"clean": 4.45, "with_it": 4.37}, "d_band_centre_of_the_bonded_atoms_when_clean_eV": -0.18, "largest_move_of_a_slab_atom_Å": 0.36, "wavenumbers_cm-1": "449i 358i 46 56 67 79 89 94 115 123 145 160 187 209 221 244 265 2372", "structure_Å": "Mo1 0.00 0.00 1.44; Cl2 -2.31 0.84 1.63; Cl3 2.49 -0.57 2.15; Cl4 1.99 -3.88 1.95; Cl5 1.05 2.32 2.20; H6 3.20 -3.41 1.75; Mo(s) -1.35 0.25 -0.72; Mo(s) 0.69 -1.45 -0.62; Mo(s) -0.25 2.56 0.07; Mo(s) 1.96 0.99 0.16; Mo(s) -3.24 2.19 -0.73; Mo(s) 3.74 -1.13 0.03; Mo(s) 2.67 -3.44 -0.69"}}, "notes": ["MoCl3* has no energy, as it relaxed to MoCl* + 2 Cl*."], "run_times": ["a search for a fragment's poses with the learned potential PET-MAD (71 atoms): 884 s on 16 vCPUs (AMD EPYC).", "a search for a step's saddles with the learned potential PET-MAD (72 atoms): 1,058 s on 16 vCPUs (AMD EPYC).", "rev-vdW-DF2 search for a saddle and its ends in our DFT code, with the learned potential PET-MAD choosing the steps (72 atoms): 829 s on 16 vCPUs (AMD EPYC).", "rev-vdW-DF2 relaxation of a slab in our DFT code (66 atoms): 29 s on 16 vCPUs (AMD EPYC).", "rev-vdW-DF2 single point on a slab in our DFT code, with a search for lower electronic states, 3 runs (66 to 72 atoms): 15 to 344 s each on 16 vCPUs (AMD EPYC).", "r²SCAN+rVV10 single point on a slab in our DFT code, with a search for lower electronic states, 2 runs (66 to 72 atoms): 109 to 239 s each on 16 vCPUs (AMD EPYC).", "optB88-vdW single point on a slab in our DFT code, with a search for lower electronic states, 2 runs (66 to 72 atoms): 31 to 62 s each on 16 vCPUs (AMD EPYC).", "RPBE single point on a slab in our DFT code, with a search for lower electronic states, 2 runs (66 to 72 atoms): 29 to 74 s each on 16 vCPUs (AMD EPYC).", "rev-vdW-DF2 force constants of an adsorbate by finite differences in our DFT code (72 atoms): 610 s on 16 vCPUs (AMD EPYC)."]}